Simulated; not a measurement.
{"reaction": "AlH2(OtBu) → AlH2(OH) + Me2C=CH2", "what": "Loss of an alkene from OtBu in (tert-butoxo)dihydridoaluminium, in the gas", "ligands": {"OtBu": "tert-butoxo", "OH": "hydroxo"}, "about": "Each species is calculated as one uncharged molecule in vacuum, in its lowest form found, whatever its form in a real solid, liquid or vapour. Molecules are chosen to fill series, and some have never been made.", "series": ["Loss of an alkene from OtBu in MH2(OtBu), in the gas", "Loss of an alkene from X in AlH2X, in the gas", "Loss of an alkene from OtBu in Al(OtBu)Z2, in the gas"], "method": {"program": "The DFT code, in Gaussian basis sets, with all electrons and scalar relativity (X2C).", "structures": "Shapes, conformers and spins were searched with the learned potential OrbMol-v2. The lowest few of each spin were then relaxed in PBE0-D3(BJ), which also gave the harmonic vibrations. That used x2c-TZVPPall on C and H, and the energies' basis on other atoms.", "energies": "Single points on those structures, each with a search for lower electronic states, in x2c-TZVPPall (quadruple zeta from K on) with added diffuse functions, and with no counterpoise correction. Open shells are unrestricted, and so is a singlet where that lowers it. Each species has the spin that is lowest in ωB97M-V, which is the main method. ωB97M(2) is a double hybrid.", "CCSD(T)": "On restricted Hartree–Fock orbitals, in x2c-TZVPPall, plus MP2's change on going to x2c-QZVPPall with added diffuse functions. Hf to Hg instead have cc-pwCVTZ-PP and cc-pwCVQZ-PP, with core potentials. The valence is correlated, with any shells just under it, and the rest is frozen. It isn't extrapolated to a complete basis.", "thermal_terms": "An ideal gas at 1 bar, of rigid rotors with PBE0-D3(BJ)'s unscaled harmonic vibrations. The entropy of modes under about 100 cm⁻¹ is damped by Grimme's formula. Only one conformer counts, so entropies and free energies of floppy molecules are rough. All the methods share these terms, and the spin–orbit shift.", "charges_and_bond_orders": "Intrinsic charges and spin populations come from the DFT code's own form of intrinsic atomic orbitals, and bond orders are Wiberg–Mayer indices in similar orbitals.", "spin_orbit_coupling": "Only degenerate radicals' first-order lowering is counted, from their PBE0 orbitals, or for a free atom from the DFT code's built-in PBE atom."}, "check_against_measurements": "This kind of step is unchecked, as the check had no such case. On 16 measured enthalpies of reductive elimination (of H2, CH4, SiH4 or a halogen, mostly from groups 13 and 14), ωB97M-V is off by a mean of 11 kJ/mol (3.7%), and passes the marks that were set beforehand.", "check_of_the_search": "Of 139 random reactions that were searched again, with 2.5 times the effort and other random starts, 0 of 263 species and 2 of 32 saddles came out over 4 kJ/mol lower. The largest fall in a barrier was 41 kJ/mol (13%). The reaction enthalpies moved by a mean of 0.1 kJ/mol (0.04%). That leaves out 1 whose repeat hadn't ended.", "products_less_reactants": {"enthalpy_at_298_K_kJ_per_mol": {"ωB97M-V": 57.6, "PBE0-D3(BJ)": 62.1, "r²SCAN-D4": 59.4, "ωB97M(2)": 58.7, "CCSD(T)": 54.4}, "agreement": "The 5 values agree on its sign. They span 8 kJ/mol, or 13% of ωB97M-V's.", "its_parts_kJ_per_mol": {"ωB97M-V electronic energy": 67.2, "spin–orbit shift": 0.0, "PBE0-D3(BJ) zero-point energy": -12.3, "heating to 298 K": 2.6}, "PBE0-D3(BJ)_entropy_at_298_K_J_per_mol_K": 168, "ωB97M-V_Gibbs_energy_at_1_bar_kJ_per_mol": {"298 K": 7, "500 K": -28, "700 K": -63}, "D3(BJ)_dispersion's_part_of_PBE0's_value_kJ_per_mol": 11.0}, "barrier": {"path": "One step, in the reactant's spin, in which a hydrogen moves from the alkyl group's second carbon to the ligand's donor atom, whose bond to that group breaks. No other mechanism was searched, and one may be faster.", "search": "It's the lowest found in 24 tries with the learned potential OrbMol-v2, refined in PBE0-D3(BJ). Only the potential's own saddle, which lies close by, was followed downhill to both sides.", "check_against_measurements": "This kind of step is unchecked, as the check had no such case. A check on 9 measured activation energies (of β-hydride elimination from alkyls of B, Al and Ga, and of the decay of SiH4, Si2H6 and GeH4) missed its marks, as only 5 gave a saddle in PBE0. With ωB97M-V added for such saddles, 9 of the same cases give one, and ωB97M-V is off by a mean of 10 kJ/mol (6.3%), and most on Si2H6, whose saddle lies under its products. Its changes between like molecules are 83% off, and too few are clear for a verdict.", "from_the_separate_reactants_to_the_saddle_without_tunnelling": {"enthalpy_at_298_K_kJ_per_mol": {"ωB97M-V": 248.5, "PBE0-D3(BJ)": 241.2, "r²SCAN-D4": 224.6, "ωB97M(2)": 249.8, "CCSD(T)": 256.2}, "agreement": "The 5 values agree on its sign. They span 32 kJ/mol, or 13% of ωB97M-V's.", "its_parts_kJ_per_mol": {"ωB97M-V electronic energy": 267.5, "spin–orbit shift": 0.0, "PBE0-D3(BJ) zero-point energy": -20.1, "heating to 298 K": 1.2}, "PBE0-D3(BJ)_entropy_at_298_K_J_per_mol_K": 13, "ωB97M-V_Gibbs_energy_at_1_bar_kJ_per_mol": {"298 K": 245, "500 K": 243, "700 K": 240}, "D3(BJ)_dispersion's_part_of_PBE0's_value_kJ_per_mol": 0.1}, "saddle_in_PBE0-D3(BJ)": {"imaginary_wavenumber_cm⁻¹": 1616, "breaking": [{"bond": "C–H", "length_Å": 1.283, "order": 0.49}, {"bond": "O–C", "length_Å": 2.088, "order": 0.31}], "forming": [{"bond": "O–H", "length_Å": 1.365, "order": 0.29}], "moving_hydrogen's_intrinsic_charge_e": 0.33, "centre's_intrinsic_charge_e": 0.91, "atoms_Å": "Al 0.000 0.000 0.000; H 0.391 -1.059 -1.127; H -1.453 -0.004 0.642; C 3.021 1.976 -1.361; C 3.154 1.677 0.087; C 3.826 0.410 0.468; C 2.972 2.701 1.044; O 1.182 1.101 0.465; H 4.003 2.306 -1.720; H 2.727 1.098 -1.933; H 2.312 2.783 -1.533; H 3.511 -0.423 -0.158; H 3.652 0.171 1.515; H 4.905 0.556 0.329; H 3.456 2.581 2.007; H 2.870 3.717 0.680; H 1.817 2.143 1.076"}}, "rates": {"method": "Transition-state theory for this one path, with no tunnelling or recrossing. It's capped where the step or its reverse would outrun the collisions of hard spheres 5 Å across. It's the forward rate alone, in the high-pressure limit, so a small molecule at a reactor's pressure can be far slower, and a surface far faster. The rates aren't checked against measurements, and an error of 10 kJ/mol changes one 8-fold at 300 °C. The methods share their entropies, whose error can be tenfold too, and isn't in the spread.", "200 °C": {"log10_of_the_rate_per_s": {"ωB97M-V": -13.8, "PBE0-D3(BJ)": -13.0, "r²SCAN-D4": -11.2, "ωB97M(2)": -14.0, "CCSD(T)": -14.7}, "spread_across_methods_in_powers_of_ten": 3.5, "in_ωB97M-V": {"set_by": "the saddle", "ΔH_kJ_per_mol": 249, "log10_of_the_prefactor_of_exp(−ΔH/RT)_per_s": 13.7}}, "300 °C": {"log10_of_the_rate_per_s": {"ωB97M-V": -9.0, "PBE0-D3(BJ)": -8.3, "r²SCAN-D4": -6.8, "ωB97M(2)": -9.1, "CCSD(T)": -9.7}, "spread_across_methods_in_powers_of_ten": 2.9, "in_ωB97M-V": {"set_by": "the saddle", "ΔH_kJ_per_mol": 249, "log10_of_the_prefactor_of_exp(−ΔH/RT)_per_s": 13.7}}, "400 °C": {"log10_of_the_rate_per_s": {"ωB97M-V": -5.5, "PBE0-D3(BJ)": -5.0, "r²SCAN-D4": -3.7, "ωB97M(2)": -5.6, "CCSD(T)": -6.1}, "spread_across_methods_in_powers_of_ten": 2.5, "in_ωB97M-V": {"set_by": "the saddle", "ΔH_kJ_per_mol": 249, "log10_of_the_prefactor_of_exp(−ΔH/RT)_per_s": 13.8}}}, "species": [{"species": "AlH2(OtBu)", "name": "(tert-butoxo)dihydridoaluminium", "formula": "C4H11AlO", "spin": "singlet", "starts_relaxed": {"by the learned potential": 32, "by DFT, until clearly higher": 2}, "in_PBE0-D3(BJ)": {"bonds_to_the_centre": [{"ligand": "H", "count": 2, "distances_Å": {"Al–H": 1.576}, "bond_order": 0.91, "relaxed_force_constant_N_per_m": 218, "ligand's_intrinsic_charge_e": -0.23}, {"ligand": "OtBu", "count": 1, "distances_Å": {"Al–O": 1.685}, "bond_order": 0.85, "relaxed_force_constant_N_per_m": 400, "ligand's_intrinsic_charge_e": -0.46}], "angles_degrees": {"H–Al–H": [124], "H–Al–O": [116, 121]}, "centre's_charge_e": {"intrinsic": 0.95, "Bader": 2.31}, "dipole_moment_D": 1.14, "highest_filled_level_eV": -7.82, "orbital_gap_eV": 6.83, "zero_point_energy_kJ_per_mol": 365.5, "entropy_at_298_K_J_per_mol_K": 374, "strongest_harmonic_infrared_bands_[cm⁻¹,km/mol]": [[612, 215], [780, 220], [1084, 186], [1237, 168], [1952, 186]], "atoms_Å": "Al 0.000 0.000 0.000; H -1.159 -0.334 -1.015; H -0.060 -0.346 1.545; C 3.314 1.855 -1.390; C 2.589 1.261 -0.193; C 3.396 0.112 0.398; C 2.342 2.331 0.862; O 1.348 0.768 -0.660; H 4.287 2.257 -1.101; H 3.466 1.091 -2.154; H 2.721 2.660 -1.826; H 3.543 -0.668 -0.351; H 2.874 -0.321 1.255; H 4.377 0.452 0.736; H 3.282 2.757 1.219; H 1.737 3.137 0.444; H 1.815 1.907 1.721"}}, {"species": "AlH2(OH)", "name": "dihydrido(hydroxo)aluminium", "formula": "H3AlO", "spin": "singlet", "starts_relaxed": {"by the learned potential": 24, "by DFT, until clearly higher": 3}, "in_PBE0-D3(BJ)": {"bonds_to_the_centre": [{"ligand": "H", "count": 2, "distances_Å": {"Al–H": 1.575}, "bond_order": 0.91, "relaxed_force_constant_N_per_m": 219, "ligand's_intrinsic_charge_e": -0.24}, {"ligand": "OH", "count": 1, "distances_Å": {"Al–O": 1.696}, "bond_order": 0.84, "relaxed_force_constant_N_per_m": 401, "ligand's_intrinsic_charge_e": -0.5}], "angles_degrees": {"H–Al–H": [124], "H–Al–O": [116, 120]}, "centre's_charge_e": {"intrinsic": 1.0, "Bader": 2.31}, "dipole_moment_D": 1.2, "highest_filled_level_eV": -8.39, "orbital_gap_eV": 7.33, "zero_point_energy_kJ_per_mol": 69.9, "entropy_at_298_K_J_per_mol_K": 253, "strongest_harmonic_infrared_bands_[cm⁻¹,km/mol]": [[617, 228], [670, 222], [860, 157], [1924, 157], [1959, 173]], "atoms_Å": "Al 0.000 0.000 0.000; H 0.223 0.383 -1.511; H 0.161 1.005 1.212; O -0.442 -1.611 0.293; H -0.605 -1.967 1.163"}}, {"species": "Me2C=CH2", "name": "isobutene", "formula": "C4H8", "smiles": "C=C(C)C", "spin": "singlet"}], "run_times": ["search over shapes, conformers and spins, with the learned potential OrbMol-v2, 3 runs (5 to 17 atoms): 18 to 109 s each on 4 vCPUs (AMD EPYC, Intel Xeon).", "PBE0-D3(BJ) relaxations and vibrations, in the DFT code (17 atoms): 111 s on 8 vCPUs (AMD EPYC).", "single points in four functionals, with PBE0's charges and bond orders, in the DFT code, 2 runs (17 atoms): 66 to 79 s each on 8 vCPUs (AMD EPYC).", "PBE0-D3(BJ) relaxations and vibrations, in the DFT code, 2 runs (5 to 12 atoms): 16 to 55 s each on 4 vCPUs (AMD EPYC).", "single points in four functionals, with PBE0's charges and bond orders, in the DFT code, 2 runs (5 to 12 atoms): 21 to 53 s each on 4 vCPUs (AMD EPYC).", "CCSD(T) in a triple-zeta basis, and MP2 in a quadruple-zeta one, in the DFT code, 2 runs (17 atoms): 80 to 94 s each on 16 vCPUs (AMD EPYC).", "CCSD(T) in a triple-zeta basis, and MP2 in a quadruple-zeta one, in the DFT code (5 atoms): 9 s on 4 vCPUs (AMD EPYC).", "CCSD(T) in a triple-zeta basis, and MP2 in a quadruple-zeta one, in the DFT code (12 atoms): 16 s on 8 vCPUs (AMD EPYC).", "search for the saddle point, with the learned potential OrbMol-v2 (17 atoms): 127 s on 4 vCPUs (Intel Xeon).", "PBE0-D3(BJ) saddle search and vibrations, in the DFT code (17 atoms): 92 s on 8 vCPUs (AMD EPYC)."]}